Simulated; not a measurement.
{"formula": "BaSr2Cr2O8", "space_group": "C2", "property": "infrared spectrum", "method": {"name": "r²SCAN+U (U = 1 eV on Cr), from the harmonic vibrations at Γ and the Born charges, with those charges from Berry phases, and with the electronic permittivity in HSE06", "program": "dft", "known_error": "In our tests of r²SCAN on 200 measured infrared and Raman lines of 41 crystals, half of the frequencies were within 1.6% and nine in ten within 7%, soft ones worst, but no intensity was compared with a measurement; none of those tests was on a magnet."}, "notes": ["In our tests HSE06's electronic permittivity was 5% below the measured one in MnO, and 7 to 25% below PBEsol+U's in four oxides.", "By symmetry, the optical modes are 18A + 18B, seen in both Raman and infrared spectra.", "Only a few kinds of bond are examined in naming a mode's motion, so it may also stretch others.", "The lines are at their harmonic, transverse frequencies, and a negative one is imaginary. Stability away from Γ wasn't calculated. Intensities are areas, averaged over directions and for a mole of the formula as it's written. A relative one has the largest as 100. Brackets give the direction of the field that is absorbed. Only the main shares of the kinetic energy are given.", "The remaining notes are on the crystal's structure and ground state.", "r²SCAN+U can choose the wrong magnetic order, or give one to a crystal that really has none.", "With a U, an order of the d orbitals can distort a crystal far more than it really does."], "caution": "Some of these results are doubtful; see the notes after them.", "values": {"infrared_active_lines": 36, "strongest_line_cm-1": null, "as_calculated_for_the_unstable_structure": {"strongest_line_cm-1": 784, "its_intensity_km_per_mol": 2024, "total_intensity_km_per_mol": 9382, "highest_polar_longitudinal_frequency_cm-1": 934, "lines": [{"frequency_cm-1": -75, "symmetry": "B (⊥ b)", "relative_intensity": 0, "raman_active": true, "kinetic_energy": "O 100%", "motion": "turns CrO₄ groups"}, {"frequency_cm-1": 53, "symmetry": "B (⊥ b)", "relative_intensity": 4, "raman_active": true, "kinetic_energy": "Ba 52%, O 36%"}, {"frequency_cm-1": 72, "symmetry": "A (∥ b)", "relative_intensity": 0, "raman_active": true, "kinetic_energy": "Ba 56%, Sr 28%, O 15%"}, {"frequency_cm-1": 82, "symmetry": "A (∥ b)", "relative_intensity": 0, "raman_active": true, "kinetic_energy": "O 100%", "motion": "turns CrO₄ groups"}, {"frequency_cm-1": 97, "symmetry": "B (⊥ b)", "relative_intensity": 29, "raman_active": true, "kinetic_energy": "Sr 53%, O 38%"}, {"frequency_cm-1": 101, "symmetry": "A (∥ b)", "relative_intensity": 30, "raman_active": true, "kinetic_energy": "O 45%, Sr 37%"}, {"frequency_cm-1": 111, "symmetry": "A (∥ b)", "relative_intensity": 0, "raman_active": true, "kinetic_energy": "Sr 71%, O 20%"}, {"frequency_cm-1": 112, "symmetry": "B (⊥ b)", "relative_intensity": 0, "raman_active": true, "kinetic_energy": "Sr 76%, O 17%"}, {"frequency_cm-1": 132, "symmetry": "A (∥ b)", "relative_intensity": 0, "raman_active": true, "kinetic_energy": "Sr 87%"}, {"frequency_cm-1": 134, "symmetry": "B (⊥ b)", "relative_intensity": 0, "raman_active": true, "kinetic_energy": "O 41%, Cr 36%, Sr 23%", "motion": "shifts CrO₄ groups"}, {"frequency_cm-1": 136, "symmetry": "A (∥ b)", "relative_intensity": 0, "raman_active": true, "kinetic_energy": "O 39%, Cr 34%, Sr 27%", "motion": "shifts CrO₄ groups"}, {"frequency_cm-1": 153, "symmetry": "B (⊥ b)", "relative_intensity": 0, "raman_active": true, "kinetic_energy": "Ba 65%, Sr 29%"}, {"frequency_cm-1": 163, "symmetry": "B (⊥ b)", "relative_intensity": 2, "raman_active": true, "kinetic_energy": "O 70%, Ba 22%"}, {"frequency_cm-1": 178, "symmetry": "A (∥ b)", "relative_intensity": 2, "raman_active": true, "kinetic_energy": "O 87%", "motion": "turns CrO₄ groups"}, {"frequency_cm-1": 182, "symmetry": "B (⊥ b)", "relative_intensity": 27, "raman_active": true, "kinetic_energy": "Sr 38%, O 29%, Cr 27%"}, {"frequency_cm-1": 200, "symmetry": "A (∥ b)", "relative_intensity": 0, "raman_active": true, "kinetic_energy": "O 77%, Cr 17%", "motion": "turns CrO₄ groups"}, {"frequency_cm-1": 201, "symmetry": "A (∥ b)", "relative_intensity": 0, "raman_active": true, "kinetic_energy": "O 53%, Cr 36%", "motion": "shifts CrO₄ groups"}, {"frequency_cm-1": 208, "symmetry": "B (⊥ b)", "relative_intensity": 0, "raman_active": true, "kinetic_energy": "O 96%", "motion": "turns CrO₄ groups"}, {"frequency_cm-1": 259, "symmetry": "B (⊥ b)", "relative_intensity": 7, "raman_active": true, "kinetic_energy": "O 94%", "motion": "bends CrO₄ groups"}, {"frequency_cm-1": 279, "symmetry": "A (∥ b)", "relative_intensity": 0, "raman_active": true, "kinetic_energy": "O 99%", "motion": "bends CrO₄ groups"}, {"frequency_cm-1": 314, "symmetry": "B (⊥ b)", "relative_intensity": 8, "raman_active": true, "kinetic_energy": "O 73%, Cr 25%", "motion": "bends CrO₄ groups"}, {"frequency_cm-1": 326, "symmetry": "A (∥ b)", "relative_intensity": 4, "raman_active": true, "kinetic_energy": "O 65%, Cr 34%", "motion": "bends CrO₄ groups"}, {"frequency_cm-1": 334, "symmetry": "B (⊥ b)", "relative_intensity": 17, "raman_active": true, "kinetic_energy": "O 73%, Cr 26%", "motion": "bends CrO₄ groups"}, {"frequency_cm-1": 351, "symmetry": "B (⊥ b)", "relative_intensity": 0, "raman_active": true, "kinetic_energy": "O 94%", "motion": "bends CrO₄ groups"}, {"frequency_cm-1": 367, "symmetry": "A (∥ b)", "relative_intensity": 0, "raman_active": true, "kinetic_energy": "O 78%, Cr 22%", "motion": "bends CrO₄ groups"}, {"frequency_cm-1": 370, "symmetry": "A (∥ b)", "relative_intensity": 0, "raman_active": true, "kinetic_energy": "O 97%", "motion": "bends CrO₄ groups"}, {"frequency_cm-1": 395, "symmetry": "B (⊥ b)", "relative_intensity": 1, "raman_active": true, "kinetic_energy": "O 80%, Cr 20%", "motion": "bends CrO₄ groups"}, {"frequency_cm-1": 430, "symmetry": "A (∥ b)", "relative_intensity": 0, "raman_active": true, "kinetic_energy": "O 92%", "motion": "bends CrO₄ groups"}, {"frequency_cm-1": 745, "symmetry": "B (⊥ b)", "relative_intensity": 59, "raman_active": true, "kinetic_energy": "O 74%, Cr 26%", "motion": "stretches Cr–O antisymmetrically"}, {"frequency_cm-1": 746, "symmetry": "A (∥ b)", "relative_intensity": 45, "raman_active": true, "kinetic_energy": "O 72%, Cr 28%", "motion": "stretches Cr–O antisymmetrically"}, {"frequency_cm-1": 784, "symmetry": "B (⊥ b)", "relative_intensity": 100, "raman_active": true, "kinetic_energy": "O 71%, Cr 29%", "motion": "stretches Cr–O antisymmetrically"}, {"frequency_cm-1": 785, "symmetry": "A (∥ b)", "relative_intensity": 24, "raman_active": true, "kinetic_energy": "O 70%, Cr 30%", "motion": "stretches Cr–O antisymmetrically"}, {"frequency_cm-1": 804, "symmetry": "B (⊥ b)", "relative_intensity": 10, "raman_active": true, "kinetic_energy": "O 100%", "motion": "stretches Cr–O symmetrically"}, {"frequency_cm-1": 845, "symmetry": "A (∥ b)", "relative_intensity": 19, "raman_active": true, "kinetic_energy": "O 83%, Cr 17%", "motion": "stretches Cr–O"}, {"frequency_cm-1": 848, "symmetry": "B (⊥ b)", "relative_intensity": 62, "raman_active": true, "kinetic_energy": "O 66%, Cr 34%", "motion": "stretches Cr–O antisymmetrically"}, {"frequency_cm-1": 865, "symmetry": "A (∥ b)", "relative_intensity": 10, "raman_active": true, "kinetic_energy": "O 81%, Cr 19%", "motion": "stretches Cr–O"}]}}, "structure": {"cell": {"a": 9.695, "b": 5.607, "c": 7.567, "beta": 115.17}, "sites": [["Ba", "2a", 0, 0, 0], ["Sr", "4c", 0.2042, 0.0135, 0.6134], ["Cr", "4c", 0.0916, 0.511, 0.7741], ["O", "4c", 0.0181, 0.2647, 0.3136], ["O", "4c", 0.0205, 0.7559, 0.3153], ["O", "4c", 0.1734, 0.5322, 0.0204], ["O", "4c", 0.2258, 0.5072, 0.6852]], "relaxed_in": "r²SCAN+U (U = 1 eV on Cr)", "starting_structure": "a calculated one, made by putting other elements into a structure from the Materials Project or the Crystallography Open Database and relaxing it with the learned potential PET-OMat"}, "ground_state": {"method": "r²SCAN+U", "program": "dft", "energy_above_hull_meV_per_atom": 1, "magnetic_order": "ferromagnetic", "kind_of_order_is_decided_in_this_method": false}, "notes_on_the_results": {"notes": ["No line or strength counts as a value, since the structure is unstable.", "The Born charges, as means over directions and each element's atoms, are 2.91 for Ba, 2.83 for Sr, 3.53 for Cr and −1.95 for O. A line's dipole needn't follow from the mean Born charges, since their principal values run from 2.66 to 4.16 for Cr and from −4.10 to −1.02 for O.", "An imaginary frequency means that in r²SCAN+U the crystal would distort along that vibration. Moving the atoms along the vibration at 75i cm⁻¹ would lower the space group to P1.", "The remaining notes are on the crystal's structure and ground state.", "The crystal's relaxation began in space group R-3m with 13 atoms in the primitive cell, and didn't keep that symmetry.", "The magnetic order is undecided, since the lowest states are too close to rank with confidence.", "The gap depends on the order: in r²SCAN+U and on the same k-points, another state, with opposed spins and no net moment, has a gap that is 0.12 eV wider.", "In our tests on oxides of tetravalent or pentavalent Cr, so narrow a gap in r²SCAN with a U was typically a quarter of HSE06's. So it may be several times too narrow, though the only one that we could set against measurement was too wide."]}, "run_times": {"this_property": ["r²SCAN+U finite-difference Γ-point phonons with their ground state (13 atoms, 192 k-points, spin-polarised): 12 min on 16 vCPUs (AMD EPYC).", "r²SCAN+U single point with Berry-phase polarisation, 40 runs (13 atoms, 245 k-points, spin-polarised): 18 to 94 s each on 16 vCPUs (AMD EPYC), summing to 29 min.", "HSE06 single point (13 atoms, 48 k-points, spin-polarised): 3.5 min on 16 vCPUs (AMD EPYC).", "HSE06 DFPT permittivity and Born charges with their ground state (13 atoms, 48 k-points, further k-points of its own for the field's response, spin-polarised): 4.6 min on 32 vCPUs (AMD EPYC).", "Together these used 14 vCPU-hours."]}}